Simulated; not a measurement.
{"formula": "Mn2GaV2Se8", "space_group": "Imm2", "property": "magnetic moments under pressure", "method": {"name": "r²SCAN, from cells of slightly less and more volume with the shape and atoms relaxed, at 0 K", "program": "dft", "known_error": "In our tests of r²SCAN on three strongly magnetic metals, the net moment's fall with pressure was within 12% of the measured one in two of them, but three times too small in YFe₂, and in 29 crystals whose d ln m/d ln V was 1 or more, another meta-GGA found no magnetic order in half, and typically differed by a factor of two in the rest."}, "notes": ["The remaining notes are on the crystal's structure and ground state.", "Without a U, r²SCAN can turn an insulating sulfide or selenide with moments into a metal, as r²SCAN did GaV₄S₈ in our tests, though most such metals had no gap in HSE06 either.", "r²SCAN can give a metal moments that are too large, or that the real one lacks, and can choose the wrong order."], "structure": {"cell": {"a": 7.288, "b": 7.392, "c": 10.63}, "sites": [["Mn", "4d", 0, 0.2401, 0], ["Ga", "2a", 0, 0, 0.3736], ["V", "4c", 0.2156, 0, 0.7624], ["Se", "4c", 0.237, 0, -0.0026], ["Se", "4c", 0.2623, 0, 0.5157], ["Se", "4d", 0, 0.2516, 0.7606], ["Se", "4d", 0, 0.2752, 0.2494]], "relaxed_in": "r²SCAN", "starting_structure": "a guess, made by putting other elements into another crystal's structure, and relaxing or resizing it with learned potentials"}, "values": {"log_moment_slope_with_log_volume": 0.46, "hydrostatic_bulk_modulus_GPa": 50.3}, "ground_state": {"method": "r²SCAN", "program": "dft", "energy_above_hull_meV_per_atom": 6, "magnetic_order": "ferromagnetic"}, "notes_on_the_results": {"notes": ["With 2% less and more volume (steps of 0.02 in ln V), and the shape and atoms relaxed, in the same magnetic order, the pressure changes by +1.05 and −0.96 GPa, which is a bulk modulus of 50.3 GPa. Each 1% of volume changes a by 0.32%, b by 0.30% and c by 0.38%.", "The integral of the spin density's size, which is 1.06 μB per atom, changes by −0.92% when squeezed and by +0.94% when stretched, so d ln m/d ln V is 0.46. The net moment changes by −0.003 and +0.002 μB per formula unit."]}, "run_times": {"this_property": ["r²SCAN relaxation in a fixed cell, 6 runs (13 atoms, 300 k-points, spin-polarised): from 55 s (3 steps) to 4.4 min (5 steps) on 16 vCPUs, summing to 14 min."]}}